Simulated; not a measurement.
{"material": "TiN on InGaP₂(110)", "family": "semiconductors under one contact", "design": {"semiconductor": "InGaP2", "face": "(110)", "contact": "TiN"}, "name": "TiN on InGaP₂(110)", "semiconductor": "InGaP2", "semiconductor_face": "(110)", "contact": "TiN", "contact_structure": "rock salt", "contact_space_group": "Fm-3m", "spin": "none, so any magnetic order is left out", "terminating_element": null, "segregated_element": null, "method": "Periodic cells of alternating semiconductor and contact, each with two interfaces and its own orientation of the contact, which takes the strain. The learned potential PET-MAD chose each cell's endings and arrangement. Our DFT code then relaxed all but the semiconductor's middle in r²SCAN (PAW, 480 eV). A barrier joins r²SCAN's Fermi level to the bulk's HSE06 band edges through the electrostatic potential in that middle, with spin–orbit coupling in the valence edge. It and the interface energy are means of the cell's two interfaces. The interface energy is against the bulk semiconductor and the strained contact, whose strain energy is the learned potential's, at the chemical potentials given, which are in the middle of any range that is left free, and against the pure element for any added atoms. That with no reservoir has each cell at the potentials that favour it least, of those that the two crystals allow with the difference between the two mixed elements held as given. A relaxation has settled once its forces are under 0.12 eV/Å and the next step promises under 0.03 eV, or once they are under 0.35 eV/Å and two steps have gained under 0.03 eV.", "check_against_measurements": {"summary": "The calculated electron barriers were compared with 84 published values, for cleanly laid metals and a few silicides on 16 semiconductors, and their difference between two semiconductors under one contact was 0.42 eV off (root mean square), or 0.38 eV without two partly finished cases. Diamond, SiC, GaN and ZnO were then set aside, as their barriers had been 0.6 to 1.2 eV off in separate checks of changing the contact, and on the other eleven it was 0.30 eV off, against 0.58 eV for predicting none, with barriers that were 0.16 eV too low on average, and nearly 0.4 eV on ZnS, ZnTe and CdTe. The difference between two contacts on one III–V crystal was worse than predicting none, and so was that between two nitrides or other such compounds on Si or Ge. On Ge, counting a later comparison, six of the seven contacts that were calculated under 0.35 eV measure 0.49 to 0.60. The ordered alloys, InAs, GaSb, AlSb, AlP, BP, BAs, BeTe, CdSe, the polar faces of CdS, compound contacts on any of these but Si and Ge, hole barriers, interface energies and the effect of changing the face are unchecked.", "properties": {"electron barrier": {"bar": "missed, with an error in a change of 0.42 eV, against a bar of 0.40 and 1.50 for predicting no change, once two partly finished cases are counted", "least_change_taken_as_resolved": "0.45 eV"}}, "failed": {"a barrier's change between two contacts on one III–V crystal": "an error in a change of 0.22 eV, against a bar of 0.40 and 0.17 for predicting no change", "a barrier's change between two nitrides or other such compounds on Si or Ge": "an error in a change of 0.36 eV, against a bar of 0.40 and 0.26 for predicting no change"}}, "notes": ["with one cell, the barrier is that of the arrangement found, and another search could give a different one", "every interface is clean and at 0 K; the search lets the outer 3 to 4 Å of each crystal mix, which for a reactive metal can take up most or all of the contact, as that may be only 11 Å thick", "the search is short and can miss the lowest arrangement, and the barriers have no image lowering or band bending", "the k-mesh is shifted to leave out the zone's centre, so states at a band's very edge aren't sampled; a negative barrier means that the Fermi level lies in the band, and its size is rough", "VASP supplied the band edges' small steps from the k-mesh to the true extrema, and the spin–orbit shift", "the two mixed elements' chemical potentials differ as the energies of formation of InP and GaP do, or as nearly as the contact allows", "InGaP₂ is an ordered crystal, which stands for the alloy with equal parts"], "electron_barrier_eV": 0.6, "hole_barrier_eV": 1.13, "hse06_band_gap_eV": 1.73, "interface_energy_J_per_m2": 1.6, "interface_energy_with_no_reservoir_J_per_m2": 1.64, "values_are": "means over the cells", "cells_without_a_result": 0, "barrier_standard_error_eV": 0.14, "barrier_standard_error_is": "from the 0.14 eV by which such a contact's cells usually scatter", "chemical_potentials_against_the_elements_eV": {"In": -0.35, "Ga": -0.64, "P": -0.35, "Ti": -1.95, "N": -1.95}, "cells": [{"contact_face": "(100)", "contact_strains_percent": [0.3, -4.5], "area_angstrom2": 68.6, "formula": "Ga19In21N56P39Ti56", "electron_barrier_eV": 0.6, "hole_barrier_eV": 1.13, "interface_energy_J_per_m2": 1.6, "k_mesh": [6, 2, 1], "largest_force_eV_per_angstrom": 0.119, "relaxation_settled": true, "thickest_mixed_layer_angstrom": 0.0, "contact_atoms": 112, "contact_atoms_over_3.6_angstrom_from_the_semiconductors": 86, "structure_from_the_learned_potential": {"lattice_angstrom": [[0.0, 5.714, 0.0], [-12.006, 0.0, 0.0], [4.489, 2.796, 42.661]], "species": ["N", "N", "N", "N", "Ti", "Ti", "Ti", "Ti", "N", "N", "N", "N", "Ti", "Ti", "Ti", "Ti", "Ti", "Ti", "Ti", "Ti", "Ti", "N", "N", "Ti", "Ti", "N", "N", "Ti", "N", "N", "N", "N", "P", "P", "P", "In", "In", "In", "P", "P", "P", "Ga", "Ga", "Ga", "In", "In", "In", "P", "P", "P", "Ga", "P", "Ga", "P", "Ga", "P", "P", "In", "P", "In", "P", "In", "Ga", "P", "Ga", "P", "Ga", "P", "P", "In", "P", "In", "P", "In", "Ga", "P", "Ga", "P", "Ga", "P", "P", "In", "P", "In", "P", "In", "Ga", "P", "Ga", "P", "Ga", "P", "P", "P", "P", "In", "In", "In", "Ga", "P", "P", "Ga", "Ga", "P", "In", "P", "In", "In", "P", "P", "Ga", "N", "N", "Ti", "Ti", "N", "N", "N", "N", "N", "N", "Ti", "Ti", "Ti", "Ti", "Ti", "Ti", "Ti", "Ti", "N", "N", "Ti", "Ti", "Ti", "Ti", "Ti", "Ti", "N", "N", "N", "N", "N", "N", "N", "N", "N", "N", "N", "N", "N", "N", "Ti", "Ti", "Ti", "Ti", "Ti", "Ti", "Ti", "Ti", "N", "N", "N", "N", "N", "N", "N", "N", "Ti", "Ti", "Ti", "Ti", "Ti", "Ti", "Ti", "Ti", "N", "N", "N", "N", "N", "N", "N", "N", "Ti", "Ti", "Ti", "Ti", "Ti", "Ti", "Ti", "Ti"], "cartesian_positions_angstrom": [[-1.998, 2.021, -16.99], [-5.009, 2.019, -16.964], [-10.993, 2.018, -16.96], [-1.998, 4.877, -16.973], [-3.505, 3.453, -17.012], [-0.494, 3.453, -17.009], [-3.504, 0.589, -17.006], [-0.496, 0.589, -17.004], [-8.001, 2.02, -16.928], [-11.001, 4.879, -16.923], [-5.0, 4.879, -16.926], [-8.001, 4.877, -16.901], [-6.506, 3.469, -16.958], [-9.499, 3.469, -16.955], [-6.509, 0.574, -16.951], [-9.497, 0.574, -16.949], [-4.993, 2.023, -14.97], [-11.01, 2.022, -14.967], [-1.998, 2.007, -14.935], [-2.0, 4.873, -14.945], [-8.001, 2.024, -14.922], [-3.499, 3.444, -14.896], [-0.498, 3.444, -14.893], [-11.05, 4.882, -14.783], [-4.955, 4.883, -14.785], [-0.51, 0.605, -14.833], [-3.487, 0.605, -14.835], [-8.002, 4.888, -14.746], [-6.481, 3.442, -14.768], [-9.521, 3.442, -14.765], [-6.486, 0.602, -14.746], [-9.515, 0.602, -14.744], [-12.006, 4.525, -12.088], [-3.996, 4.526, -12.085], [-8.0, 4.504, -12.053], [-1.999, 2.809, -12.123], [-10.032, 3.109, -11.683], [-5.971, 3.113, -11.674], [-1.994, 1.333, -10.041], [-5.991, 1.287, -9.981], [-10.003, 1.288, -9.983], [-0.018, 5.708, -10.038], [-3.971, 5.709, -10.036], [-7.999, 5.727, -10.002], [-1.997, 2.853, -8.013], [-10.014, 2.877, -7.973], [-5.988, 2.877, -7.972], [-3.99, 4.423, -8.015], [-0.003, 4.424, -8.016], [-8.0, 4.417, -8.008], [-8.004, 0.0, -6.003], [-10.005, 1.308, -6.003], [-4.002, 0.0, -6.003], [-6.003, 1.308, -6.003], [0.0, 0.0, -6.003], [-2.001, 1.308, -6.003], [-8.004, 4.406, -4.002], [-10.005, 2.857, -4.002], [-4.002, 4.406, -4.002], [-6.003, 2.857, -4.002], [0.0, 4.406, -4.002], [-2.001, 2.857, -4.002], [-8.004, 0.0, -2.001], [-10.005, 1.308, -2.001], [-4.002, 0.0, -2.001], [-6.003, 1.308, -2.001], [0.0, 0.0, -2.001], [-2.001, 1.308, -2.001], [-8.004, 4.406, 0.0], [-10.005, 2.857, 0.0], [-4.002, 4.406, 0.0], [-6.003, 2.857, 0.0], [0.0, 4.406, 0.0], [-2.001, 2.857, 0.0], [-8.004, 0.0, 2.001], [-10.005, 1.308, 2.001], [-4.002, 0.0, 2.001], [-6.003, 1.308, 2.001], [0.0, 0.0, 2.001], [-2.001, 1.308, 2.001], [-8.004, 4.406, 4.002], [-10.005, 2.857, 4.002], [-4.002, 4.406, 4.002], [-6.003, 2.857, 4.002], [0.0, 4.406, 4.002], [-2.001, 2.857, 4.002], [-8.004, 0.0, 6.003], [-10.005, 1.308, 6.003], [-4.002, 0.0, 6.003], [-6.003, 1.308, 6.003], [0.0, 0.0, 6.003], [-2.001, 1.308, 6.003], [-8.006, 4.385, 7.945], [-0.028, 4.421, 8.034], [-3.979, 4.422, 8.035], [-10.042, 2.881, 7.98], [-5.971, 2.88, 7.982], [-2.004, 2.819, 8.032], [-8.009, 5.758, 9.851], [-10.014, 1.341, 9.976], [-6.004, 1.343, 9.98], [-11.966, 5.665, 10.092], [-4.055, 5.665, 10.096], [-2.007, 1.217, 10.071], [-2.008, 3.072, 11.749], [-8.007, 4.57, 11.876], [-9.941, 2.8, 12.072], [-6.076, 2.794, 12.083], [-11.958, 4.408, 12.177], [-4.061, 4.41, 12.18], [-8.017, 0.95, 12.961], [-2.012, 0.539, 14.902], [-2.013, 3.384, 14.928], [-3.532, 4.824, 14.934], [-0.494, 4.824, 14.932], [-5.005, 0.538, 14.983], [-11.026, 0.538, 14.979], [-8.016, 0.522, 14.993], [-5.011, 3.385, 15.012], [-11.02, 3.386, 15.009], [-8.016, 3.397, 15.052], [-6.478, 1.971, 15.068], [-9.554, 1.97, 15.07], [-6.504, 4.802, 15.105], [-9.529, 4.801, 15.104], [-3.504, 1.961, 15.114], [-0.522, 1.961, 15.112], [-2.016, 0.511, 17.124], [-2.015, 3.406, 17.131], [-0.515, 4.816, 17.084], [-3.512, 4.816, 17.088], [-5.007, 0.527, 17.152], [-11.03, 0.527, 17.148], [-8.018, 3.379, 17.159], [-8.017, 0.543, 17.157], [-5.01, 3.391, 17.161], [-11.027, 3.391, 17.158], [-3.505, 1.958, 17.12], [-0.522, 1.958, 17.116], [-6.514, 4.818, 17.13], [-9.518, 4.818, 17.126], [-6.51, 1.956, 17.145], [-9.522, 1.956, 17.141], [-5.01, 0.53, 19.297], [-2.014, 0.53, 19.282], [-11.022, 0.53, 19.287], [-8.015, 0.53, 19.287], [-5.009, 3.388, 19.301], [-2.014, 3.388, 19.283], [-11.023, 3.387, 19.292], [-8.015, 3.388, 19.3], [-3.514, 1.96, 19.243], [-0.518, 1.96, 19.238], [-9.521, 1.961, 19.261], [-6.512, 1.961, 19.267], [-3.512, 4.817, 19.242], [-0.519, 4.817, 19.237], [-9.523, 4.816, 19.25], [-6.51, 4.816, 19.256], [-3.511, 4.816, 21.421], [-0.516, 4.816, 21.407], [-9.516, 4.816, 21.403], [-6.51, 4.816, 21.418], [-3.511, 1.959, 21.425], [-0.516, 1.959, 21.412], [-9.517, 1.959, 21.412], [-6.51, 1.959, 21.425], [-2.016, 0.532, 21.418], [-11.022, 0.532, 21.409], [-8.014, 0.532, 21.411], [-5.01, 0.532, 21.423], [-2.016, 3.389, 21.418], [-11.022, 3.389, 21.412], [-8.014, 3.389, 21.417], [-5.011, 3.389, 21.424], [-2.014, 3.388, 23.55], [-11.02, 3.388, 23.524], [-8.011, 3.388, 23.528], [-5.009, 3.388, 23.555], [-2.014, 0.533, 23.548], [-11.02, 0.533, 23.519], [-8.011, 0.533, 23.522], [-5.009, 0.532, 23.553], [-0.517, 4.818, 23.585], [-9.518, 4.818, 23.56], [-6.51, 4.818, 23.588], [-3.513, 4.818, 23.612], [-0.518, 1.962, 23.588], [-9.518, 1.962, 23.572], [-6.509, 1.962, 23.591], [-3.513, 1.962, 23.614]]}, "structure_relaxed_in_r2scan": {"lattice_angstrom": [[0.0, 5.714, 0.0], [-12.006, 0.0, 0.0], [4.488, 2.811, 42.636]], "species": ["N", "N", "N", "N", "Ti", "Ti", "Ti", "Ti", "N", "N", "N", "N", "Ti", "Ti", "Ti", "Ti", "Ti", "Ti", "Ti", "Ti", "Ti", "N", "N", "Ti", "Ti", "N", "N", "Ti", "N", "N", "N", "N", "P", "P", "P", "In", "In", "In", "P", "P", "P", "Ga", "Ga", "Ga", "In", "In", "In", "P", "P", "P", "Ga", "P", "Ga", "P", "Ga", "P", "P", "In", "P", "In", "P", "In", "Ga", "P", "Ga", "P", "Ga", "P", "P", "In", "P", "In", "P", "In", "Ga", "P", "Ga", "P", "Ga", "P", "P", "In", "P", "In", "P", "In", "Ga", "P", "Ga", "P", "Ga", "P", "P", "P", "P", "In", "In", "In", "Ga", "P", "P", "Ga", "Ga", "P", "In", "P", "In", "In", "P", "P", "Ga", "N", "N", "Ti", "Ti", "N", "N", "N", "N", "N", "N", "Ti", "Ti", "Ti", "Ti", "Ti", "Ti", "Ti", "Ti", "N", "N", "Ti", "Ti", "Ti", "Ti", "Ti", "Ti", "N", "N", "N", "N", "N", "N", "N", "N", "N", "N", "N", "N", "N", "N", "Ti", "Ti", "Ti", "Ti", "Ti", "Ti", "Ti", "Ti", "N", "N", "N", "N", "N", "N", "N", "N", "Ti", "Ti", "Ti", "Ti", "Ti", "Ti", "Ti", "Ti", "N", "N", "N", "N", "N", "N", "N", "N", "Ti", "Ti", "Ti", "Ti", "Ti", "Ti", "Ti", "Ti"], "cartesian_positions_angstrom": [[-1.997, 2.004, -16.988], [-5.006, 2.002, -16.955], [-10.994, 2.003, -16.955], [-1.997, 4.858, -16.968], [-3.495, 3.439, -16.979], [-0.499, 3.44, -16.983], [-3.496, 0.565, -16.988], [-0.498, 0.564, -16.981], [-8.0, 2.004, -16.933], [-11.006, 4.86, -16.935], [-4.995, 4.86, -16.935], [-7.999, 4.86, -16.921], [-6.506, 3.456, -16.931], [-9.494, 3.457, -16.927], [-6.51, 0.549, -16.926], [-9.491, 0.548, -16.932], [-4.98, 1.993, -14.939], [-11.02, 1.993, -14.942], [-2.0, 1.988, -14.878], [-1.996, 4.86, -14.916], [-7.999, 2.005, -14.914], [-3.501, 3.42, -14.916], [-0.493, 3.42, -14.921], [-11.057, 4.862, -14.783], [-4.944, 4.861, -14.788], [-0.504, 0.586, -14.853], [-3.49, 0.586, -14.86], [-8.0, 4.871, -14.757], [-6.482, 3.418, -14.777], [-9.518, 3.416, -14.77], [-6.485, 0.583, -14.777], [-9.515, 0.582, -14.785], [-12.033, 4.539, -12.109], [-3.971, 4.54, -12.109], [-8.002, 4.536, -12.056], [-1.999, 2.77, -12.162], [-10.039, 3.184, -11.612], [-5.965, 3.186, -11.607], [-2.0, 1.35, -10.031], [-5.987, 1.297, -9.996], [-10.018, 1.297, -9.997], [-0.04, 5.713, -10.056], [-3.959, 5.713, -10.055], [-8.003, 5.758, -10.003], [-2.0, 2.861, -8.012], [-10.016, 2.878, -7.982], [-5.991, 2.878, -7.982], [-3.995, 4.428, -8.017], [-0.006, 4.428, -8.017], [-8.003, 4.423, -8.013], [-8.004, 0.0, -6.003], [-10.005, 1.308, -6.003], [-4.002, 0.0, -6.003], [-6.003, 1.308, -6.003], [0.0, 0.0, -6.003], [-2.001, 1.308, -6.003], [-8.004, 4.406, -4.002], [-10.005, 2.857, -4.002], [-4.002, 4.406, -4.002], [-6.003, 2.857, -4.002], [0.0, 4.406, -4.002], [-2.001, 2.857, -4.002], [-8.004, 0.0, -2.001], [-10.005, 1.308, -2.001], [-4.002, 0.0, -2.001], [-6.003, 1.308, -2.001], [0.0, 0.0, -2.001], [-2.001, 1.308, -2.001], [-8.004, 4.406, 0.0], [-10.005, 2.857, 0.0], [-4.002, 4.406, 0.0], [-6.003, 2.857, 0.0], [0.0, 4.406, 0.0], [-2.001, 2.857, 0.0], [-8.004, 0.0, 2.001], [-10.005, 1.308, 2.001], [-4.002, 0.0, 2.001], [-6.003, 1.308, 2.001], [0.0, 0.0, 2.001], [-2.001, 1.308, 2.001], [-8.004, 4.406, 4.002], [-10.005, 2.857, 4.002], [-4.002, 4.406, 4.002], [-6.003, 2.857, 4.002], [0.0, 4.406, 4.002], [-2.001, 2.857, 4.002], [-8.004, 0.0, 6.003], [-10.005, 1.308, 6.003], [-4.002, 0.0, 6.003], [-6.003, 1.308, 6.003], [0.0, 0.0, 6.003], [-2.001, 1.308, 6.003], [-8.005, 4.381, 7.948], [-0.027, 4.422, 8.037], [-3.977, 4.423, 8.037], [-10.044, 2.878, 7.986], [-5.966, 2.877, 7.987], [-2.002, 2.818, 8.04], [-8.005, 5.757, 9.86], [-10.009, 1.352, 9.985], [-6.003, 1.353, 9.987], [-11.947, 5.673, 10.099], [-4.066, 5.673, 10.1], [-2.003, 1.219, 10.084], [-2.005, 3.142, 11.672], [-8.006, 4.596, 11.91], [-9.932, 2.825, 12.097], [-6.081, 2.821, 12.104], [-11.952, 4.43, 12.183], [-4.062, 4.431, 12.185], [-8.012, 0.967, 12.99], [-2.01, 0.53, 14.946], [-2.01, 3.377, 14.938], [-3.527, 4.813, 14.931], [-0.495, 4.815, 14.929], [-5.012, 0.529, 15.008], [-11.018, 0.531, 15.008], [-8.015, 0.521, 14.985], [-5.008, 3.388, 15.015], [-11.021, 3.387, 15.016], [-8.013, 3.386, 15.064], [-6.477, 1.975, 15.066], [-9.55, 1.974, 15.07], [-6.492, 4.797, 15.091], [-9.537, 4.796, 15.094], [-3.508, 1.954, 15.1], [-0.517, 1.956, 15.101], [-2.012, 0.512, 17.105], [-2.013, 3.401, 17.116], [-0.514, 4.815, 17.098], [-3.51, 4.815, 17.104], [-4.997, 0.529, 17.137], [-11.03, 0.528, 17.139], [-8.013, 3.376, 17.151], [-8.012, 0.549, 17.122], [-5.002, 3.381, 17.129], [-11.027, 3.384, 17.132], [-3.499, 1.955, 17.121], [-0.525, 1.955, 17.121], [-6.512, 4.817, 17.121], [-9.515, 4.817, 17.123], [-6.501, 1.958, 17.152], [-9.526, 1.959, 17.143], [-5.007, 0.528, 19.273], [-2.014, 0.528, 19.258], [-11.021, 0.528, 19.265], [-8.014, 0.531, 19.26], [-5.007, 3.388, 19.275], [-2.013, 3.389, 19.262], [-11.021, 3.388, 19.271], [-8.013, 3.386, 19.274], [-3.511, 1.959, 19.255], [-0.514, 1.958, 19.256], [-9.515, 1.958, 19.265], [-6.511, 1.956, 19.291], [-3.507, 4.815, 19.29], [-0.522, 4.814, 19.293], [-9.518, 4.817, 19.281], [-6.506, 4.815, 19.282], [-3.509, 4.816, 21.412], [-0.512, 4.816, 21.403], [-9.517, 4.814, 21.395], [-6.51, 4.815, 21.407], [-3.513, 1.959, 21.412], [-0.511, 1.96, 21.4], [-9.514, 1.958, 21.398], [-6.51, 1.96, 21.407], [-2.01, 0.53, 21.411], [-11.021, 0.53, 21.392], [-8.009, 0.525, 21.4], [-5.011, 0.527, 21.405], [-2.009, 3.387, 21.403], [-11.022, 3.39, 21.405], [-8.011, 3.389, 21.398], [-5.01, 3.392, 21.411], [-2.014, 3.386, 23.552], [-11.019, 3.388, 23.526], [-8.011, 3.388, 23.527], [-5.01, 3.386, 23.554], [-2.014, 0.531, 23.555], [-11.02, 0.532, 23.523], [-8.011, 0.531, 23.524], [-5.009, 0.531, 23.555], [-0.518, 4.816, 23.512], [-9.513, 4.817, 23.501], [-6.506, 4.815, 23.528], [-3.511, 4.814, 23.554], [-0.524, 1.96, 23.538], [-9.515, 1.961, 23.547], [-6.501, 1.959, 23.526], [-3.511, 1.959, 23.557]]}}], "run_times": ["structure search with the learned potential PET-MAD, 4 runs (128 to 234 atoms): 464 to 638 s each on 16 vCPUs (AMD EPYC, Intel Xeon).", "r²SCAN relaxation in our DFT code (191 atoms): 234 s on 16 vCPUs (AMD EPYC).", "r²SCAN single point in our DFT code (191 atoms): 1,751 s on 16 vCPUs (Intel Xeon)."]}